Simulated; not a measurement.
{"material": "amorphous Al₀.₅Sn₀.₅O₁.₅N₀.₁₇ on 4H-SiC", "family": "amorphous insulators on GaN and silicon carbide", "design": {"channel": "4H-SiC", "host": "Sn", "guest": "Al", "share": 0.5, "nitrogen": 0.1}, "what": "one periodic stack of amorphous Al₀.₅Sn₀.₅O₁.₅N₀.₁₇ and 4H-SiC(0001), with two interfaces", "formula": "Al20Sn20C120H24N8O70Si120", "method": "Quenched from the melt with the learned potential PET-MAD, and partly relaxed in r²SCAN with the channel's inner planes held. The barriers use this stack's line-up, HSE06 edges for the channel, and dielectric-dependent PBE0 edges for the vibrating glass. The channel is two mirrored halves, whose backs are capped with hydrogen and face each other across a gap.", "check_against_measurements": {"summary": "Barriers for holes were compared with 18 photoemission values from three groups, mostly of simple oxides on GaN. A change of insulator within one group's values was 0.63 eV off, against 1.03 eV for predicting no change, but among the metal oxides alone it was hardly better than predicting no change. Barriers for electrons failed the same check (1.6 eV off, no better than no change), and oxynitrides, the interface's own dipole and the other properties are unchecked.", "properties": {"barrier for holes": {"bar": "missed, with an error in a change of 0.63 eV, where 0.5 was allowed and predicting no change gives 1.03", "least_change_taken_as_resolved": "0.65 eV"}}, "failed": {"barrier for electrons": "an error in a change of 1.63 eV, against a bar of 0.50 and 1.60 for predicting no change"}}, "caveats": ["By our own rule, a cell is partly crystallised if its cations' strongest Bragg peak is over half a perfect crystal's. Glassy ones have 0.15 to 0.4 of it, and some lie between.", "The hybrid's gaps of these glasses can miss those of real films by about 2 eV either way. Silica's is 9.9 eV against a measured 8.9 (Afanas'ev and Stesmans, 2000), and MgO's barriers on GaN are 2.3 eV for holes and 0.1 for electrons, against a measured 1.2 and 2.8 (Supardan and colleagues, 2019)."], "caution": "Some of these results are doubtful; see the notes after them.", "against_photoemission": "This very pair wasn't compared. In the check's Al₂O₃ on 4H-SiC, the insulator's conduction edge over the channel's valence edge is 0.82 eV below one group's measured value, and the barrier for holes is 0.71 eV above one group's measured value. In the check's Al₂Hf₂O₇ on 4H-SiC, the insulator's conduction edge over the channel's valence edge is 0.24 eV below one group's measured value, and the barrier for holes is 1.01 eV above one group's measured value. Nitrogen moves the valence edge, and this design may miss by another amount.", "quench_ps": 13.8, "partly_crystallised": false, "strongest_bragg_peak_of_the_cations": 0.249, "barriers_ev": {"electrons": -0.197, "holes": 0.835}, "r2scan_gap_at_one_k_point_ev": 1.641, "largest_force_left_ev_angstrom": 0.043, "structure_from_learned_potential": {"lattice_angstrom": [[9.228, 5.328, 0.0], [-9.228, 5.328, 0.0], [0.0, 0.0, 45.065]], "sites_fractional": [["Si", 0.9996, 0.5023, 0.6087], ["Si", 0.1661, 0.8377, 0.6074], ["Si", 0.9962, 0.002, 0.6076], ["Si", 0.1632, 0.3341, 0.6098], ["Si", 0.332, 0.6691, 0.609], ["Si", 0.3329, 0.1692, 0.6079], ["Si", 0.4993, 0.5039, 0.6085], ["Si", 0.6634, 0.8315, 0.6067], ["Si", 0.4999, 0.0043, 0.6076], ["Si", 0.6685, 0.336, 0.6086], ["Si", 0.8334, 0.6664, 0.6076], ["Si", 0.8305, 0.1652, 0.6075], ["C", 0.1652, 0.6693, 0.5947], ["C", 0.333, 0.0023, 0.5936], ["C", 0.165, 0.168, 0.5948], ["C", 0.3312, 0.501, 0.5948], ["C", 0.4988, 0.8358, 0.5942], ["C", 0.5008, 0.3361, 0.595], ["C", 0.6671, 0.6671, 0.5939], ["C", 0.831, 0.0001, 0.5934], ["C", 0.6667, 0.1693, 0.5941], ["C", 0.8334, 0.5014, 0.5941], ["C", 0.9982, 0.8354, 0.5943], ["C", 0.9974, 0.3343, 0.5948], ["Si", 0.1664, 0.6668, 0.5526], ["Si", 0.3334, 0.0002, 0.552], ["Si", 0.1664, 0.1671, 0.5526], ["Si", 0.3327, 0.5, 0.5528], ["Si", 0.4995, 0.8336, 0.5523], ["Si", 0.5001, 0.3339, 0.5527], ["Si", 0.6667, 0.6664, 0.5521], ["Si", 0.833, 0.0001, 0.5518], ["Si", 0.6667, 0.1673, 0.5522], ["Si", 0.8333, 0.5, 0.5523], ["Si", 0.9996, 0.8336, 0.5522], ["Si", 0.9997, 0.3335, 0.5527], ["C", 0.1667, 0.5, 0.5384], ["C", 0.3333, 0.8333, 0.5384], ["C", 0.1667, 1.0, 0.5384], ["C", 0.3333, 0.3333, 0.5384], ["C", 0.5, 0.6667, 0.5384], ["C", 0.5, 0.1667, 0.5384], ["C", 0.6667, 0.5, 0.5384], ["C", 0.8333, 0.8333, 0.5384], ["C", 0.6667, 1.0, 0.5384], ["C", 0.8333, 0.3333, 0.5384], ["C", 0.0, 0.6667, 0.5384], ["C", 0.0, 0.1667, 0.5384], ["Si", 0.1667, 0.5, 0.4964], ["Si", 0.3333, 0.8333, 0.4964], ["Si", 0.1667, 1.0, 0.4964], ["Si", 0.3333, 0.3333, 0.4964], ["Si", 0.5, 0.6667, 0.4964], ["Si", 0.5, 0.1667, 0.4964], ["Si", 0.6667, 0.5, 0.4964], ["Si", 0.8333, 0.8333, 0.4964], ["Si", 0.6667, 1.0, 0.4964], ["Si", 0.8333, 0.3333, 0.4964], ["Si", 0.0, 0.6667, 0.4964], ["Si", 0.0, 0.1667, 0.4964], ["C", 0.1667, 0.6667, 0.4824], ["C", 0.3333, 0.0, 0.4824], ["C", 0.1667, 0.1667, 0.4824], ["C", 0.3333, 0.5, 0.4824], ["C", 0.5, 0.8333, 0.4824], ["C", 0.5, 0.3333, 0.4824], ["C", 0.6667, 0.6667, 0.4824], ["C", 0.8333, 0.0, 0.4824], ["C", 0.6667, 0.1667, 0.4824], ["C", 0.8333, 0.5, 0.4824], ["C", 0.0, 0.8333, 0.4824], ["C", 0.0, 0.3333, 0.4824], ["Si", 0.1667, 0.6667, 0.4405], ["Si", 0.3333, 0.0, 0.4405], ["Si", 0.1667, 0.1667, 0.4405], ["Si", 0.3333, 0.5, 0.4405], ["Si", 0.5, 0.8333, 0.4405], ["Si", 0.5, 0.3333, 0.4405], ["Si", 0.6667, 0.6667, 0.4405], ["Si", 0.8333, 0.0, 0.4405], ["Si", 0.6667, 0.1667, 0.4405], ["Si", 0.8333, 0.5, 0.4405], ["Si", 0.0, 0.8333, 0.4405], ["Si", 0.0, 0.3333, 0.4405], ["C", 1.0, 0.5, 0.4266], ["C", 0.1667, 0.8333, 0.4266], ["C", 0.0, 0.0, 0.4266], ["C", 0.1667, 0.3333, 0.4266], ["C", 0.3333, 0.6667, 0.4266], ["C", 0.3333, 0.1667, 0.4266], ["C", 0.5, 0.5, 0.4266], ["C", 0.6667, 0.8333, 0.4266], ["C", 0.5, 1.0, 0.4266], ["C", 0.6667, 0.3333, 0.4266], ["C", 0.8333, 0.6667, 0.4266], ["C", 0.8333, 0.1667, 0.4266], ["Si", 1.0, 0.5, 0.3846], ["Si", 0.1667, 0.8333, 0.3846], ["Si", 0.0, 0.0, 0.3846], ["Si", 0.1667, 0.3333, 0.3846], ["Si", 0.3333, 0.6667, 0.3846], ["Si", 0.3333, 0.1667, 0.3846], ["Si", 0.5, 0.5, 0.3846], ["Si", 0.6667, 0.8333, 0.3846], ["Si", 0.5, 1.0, 0.3846], ["Si", 0.6667, 0.3333, 0.3846], ["Si", 0.8333, 0.6667, 0.3846], ["Si", 0.8333, 0.1667, 0.3846], ["C", 0.1667, 0.6667, 0.3706], ["C", 0.3333, 0.0, 0.3706], ["C", 0.1667, 0.1667, 0.3706], ["C", 0.3333, 0.5, 0.3706], ["C", 0.5, 0.8333, 0.3706], ["C", 0.5, 0.3333, 0.3706], ["C", 0.6667, 0.6667, 0.3706], ["C", 0.8333, 0.0, 0.3706], ["C", 0.6667, 0.1667, 0.3706], ["C", 0.8333, 0.5, 0.3706], ["C", 0.0, 0.8333, 0.3706], ["C", 0.0, 0.3333, 0.3706], ["H", 0.1667, 0.6667, 0.3469], ["H", 0.3333, 0.0, 0.3469], ["H", 0.1667, 0.1667, 0.3469], ["H", 0.3333, 0.5, 0.3469], ["H", 0.5, 0.8333, 0.3469], ["H", 0.5, 0.3333, 0.3469], ["H", 0.6667, 0.6667, 0.3469], ["H", 0.8333, 0.0, 0.3469], ["H", 0.6667, 0.1667, 0.3469], ["H", 0.8333, 0.5, 0.3469], ["H", 0.0, 0.8333, 0.3469], ["H", 0.0, 0.3333, 0.3469], ["Si", 0.0011, 0.5022, 0.9996], ["Si", 0.1677, 0.8344, 0.0013], ["Si", 0.9996, 0.9974, 0.9999], ["Si", 0.168, 0.3337, 0.0004], ["Si", 0.3324, 0.666, 0.0002], ["Si", 0.3314, 0.168, 0.9998], ["Si", 0.4965, 0.4996, 0.9998], ["Si", 0.6664, 0.8324, 0.9983], ["Si", 0.5029, 0.0018, 0.9992], ["Si", 0.6648, 0.3324, 0.9988], ["Si", 0.832, 0.6665, 0.9991], ["Si", 0.8309, 0.1656, 0.0004], ["C", 0.1665, 0.6662, 0.0142], ["C", 0.3356, 0.0017, 0.0136], ["C", 0.1643, 0.1651, 0.0144], ["C", 0.3325, 0.5014, 0.0147], ["C", 0.5003, 0.8333, 0.0129], ["C", 0.4995, 0.3345, 0.0137], ["C", 0.6649, 0.6668, 0.0133], ["C", 0.832, 0.9987, 0.0131], ["C", 0.6667, 0.1669, 0.0142], ["C", 0.8336, 0.4997, 0.0128], ["C", 0.9998, 0.8322, 0.0144], ["C", 0.9987, 0.3338, 0.0131], ["Si", 0.1665, 0.6663, 0.0561], ["Si", 0.3341, 0.0007, 0.0556], ["Si", 0.1663, 0.1662, 0.0559], ["Si", 0.3335, 0.5004, 0.0561], ["Si", 0.5005, 0.8334, 0.0554], ["Si", 0.5, 0.3337, 0.0555], ["Si", 0.6662, 0.6669, 0.0554], ["Si", 0.833, 0.9995, 0.0555], ["Si", 0.6665, 0.1667, 0.0558], ["Si", 0.8333, 0.5, 0.0553], ["Si", 0.9998, 0.8332, 0.0559], ["Si", 0.9996, 0.3335, 0.0556], ["C", 0.1667, 0.5, 0.0697], ["C", 0.3333, 0.8333, 0.0697], ["C", 0.1667, 1.0, 0.0697], ["C", 0.3333, 0.3333, 0.0697], ["C", 0.5, 0.6667, 0.0697], ["C", 0.5, 0.1667, 0.0697], ["C", 0.6667, 0.5, 0.0697], ["C", 0.8333, 0.8333, 0.0697], ["C", 0.6667, 1.0, 0.0697], ["C", 0.8333, 0.3333, 0.0697], ["C", 0.0, 0.6667, 0.0697], ["C", 0.0, 0.1667, 0.0697], ["Si", 0.1667, 0.5, 0.1117], ["Si", 0.3333, 0.8333, 0.1117], ["Si", 0.1667, 1.0, 0.1117], ["Si", 0.3333, 0.3333, 0.1117], ["Si", 0.5, 0.6667, 0.1117], ["Si", 0.5, 0.1667, 0.1117], ["Si", 0.6667, 0.5, 0.1117], ["Si", 0.8333, 0.8333, 0.1117], ["Si", 0.6667, 1.0, 0.1117], ["Si", 0.8333, 0.3333, 0.1117], ["Si", 0.0, 0.6667, 0.1117], ["Si", 0.0, 0.1667, 0.1117], ["C", 0.1667, 0.6667, 0.1257], ["C", 0.3333, 0.0, 0.1257], ["C", 0.1667, 0.1667, 0.1257], ["C", 0.3333, 0.5, 0.1257], ["C", 0.5, 0.8333, 0.1257], ["C", 0.5, 0.3333, 0.1257], ["C", 0.6667, 0.6667, 0.1257], ["C", 0.8333, 0.0, 0.1257], ["C", 0.6667, 0.1667, 0.1257], ["C", 0.8333, 0.5, 0.1257], ["C", 0.0, 0.8333, 0.1257], ["C", 0.0, 0.3333, 0.1257], ["Si", 0.1667, 0.6667, 0.1676], ["Si", 0.3333, 0.0, 0.1676], ["Si", 0.1667, 0.1667, 0.1676], ["Si", 0.3333, 0.5, 0.1676], ["Si", 0.5, 0.8333, 0.1676], ["Si", 0.5, 0.3333, 0.1676], ["Si", 0.6667, 0.6667, 0.1676], ["Si", 0.8333, 0.0, 0.1676], ["Si", 0.6667, 0.1667, 0.1676], ["Si", 0.8333, 0.5, 0.1676], ["Si", 0.0, 0.8333, 0.1676], ["Si", 0.0, 0.3333, 0.1676], ["C", 1.0, 0.5, 0.1815], ["C", 0.1667, 0.8333, 0.1815], ["C", 0.0, 0.0, 0.1815], ["C", 0.1667, 0.3333, 0.1815], ["C", 0.3333, 0.6667, 0.1815], ["C", 0.3333, 0.1667, 0.1815], ["C", 0.5, 0.5, 0.1815], ["C", 0.6667, 0.8333, 0.1815], ["C", 0.5, 1.0, 0.1815], ["C", 0.6667, 0.3333, 0.1815], ["C", 0.8333, 0.6667, 0.1815], ["C", 0.8333, 0.1667, 0.1815], ["Si", 1.0, 0.5, 0.2235], ["Si", 0.1667, 0.8333, 0.2235], ["Si", 0.0, 0.0, 0.2235], ["Si", 0.1667, 0.3333, 0.2235], ["Si", 0.3333, 0.6667, 0.2235], ["Si", 0.3333, 0.1667, 0.2235], ["Si", 0.5, 0.5, 0.2235], ["Si", 0.6667, 0.8333, 0.2235], ["Si", 0.5, 1.0, 0.2235], ["Si", 0.6667, 0.3333, 0.2235], ["Si", 0.8333, 0.6667, 0.2235], ["Si", 0.8333, 0.1667, 0.2235], ["C", 0.1667, 0.6667, 0.2375], ["C", 0.3333, 0.0, 0.2375], ["C", 0.1667, 0.1667, 0.2375], ["C", 0.3333, 0.5, 0.2375], ["C", 0.5, 0.8333, 0.2375], ["C", 0.5, 0.3333, 0.2375], ["C", 0.6667, 0.6667, 0.2375], ["C", 0.8333, 0.0, 0.2375], ["C", 0.6667, 0.1667, 0.2375], ["C", 0.8333, 0.5, 0.2375], ["C", 0.0, 0.8333, 0.2375], ["C", 0.0, 0.3333, 0.2375], ["H", 0.1667, 0.6667, 0.2612], ["H", 0.3333, 0.0, 0.2612], ["H", 0.1667, 0.1667, 0.2612], ["H", 0.3333, 0.5, 0.2612], ["H", 0.5, 0.8333, 0.2612], ["H", 0.5, 0.3333, 0.2612], ["H", 0.6667, 0.6667, 0.2612], ["H", 0.8333, 0.0, 0.2612], ["H", 0.6667, 0.1667, 0.2612], ["H", 0.8333, 0.5, 0.2612], ["H", 0.0, 0.8333, 0.2612], ["H", 0.0, 0.3333, 0.2612], ["O", 0.3916, 0.9434, 0.7948], ["O", 0.5073, 0.926, 0.743], ["O", 0.1732, 0.171, 0.7942], ["Sn", 0.8709, 0.6158, 0.8112], ["Al", 0.3475, 0.7654, 0.8835], ["Sn", 0.1708, 0.0069, 0.9356], ["O", 0.1741, 0.3161, 0.8616], ["O", 0.6839, 0.5084, 0.6926], ["Sn", 0.6727, 0.1765, 0.6749], ["O", 0.9955, 0.5023, 0.6452], ["O", 0.2198, 0.4482, 0.7619], ["O", 0.4737, 0.3369, 0.9175], ["Al", 0.106, 0.5261, 0.7837], ["Al", 0.4027, 0.6482, 0.8208], ["N", 0.0154, 0.826, 0.9154], ["O", 0.325, 0.672, 0.9629], ["O", 0.6651, 0.2981, 0.7365], ["Sn", 0.675, 0.6963, 0.7757], ["O", 0.7594, 0.2351, 0.8541], ["N", 0.3269, 0.1726, 0.9622], ["O", 0.3353, 0.4845, 0.9132], ["O", 0.8391, 0.9949, 0.9097], ["O", 0.5052, 0.5145, 0.6443], ["N", 0.6659, 0.8317, 0.9588], ["Al", 0.0452, 0.3947, 0.6724], ["O", 0.1802, 0.0289, 0.6879], ["O", 0.3796, 0.6432, 0.8607], ["Al", 0.8027, 0.9766, 0.6643], ["Al", 0.2054, 0.7897, 0.8178], ["Al", 0.5109, 0.4314, 0.8266], ["O", 0.6902, 0.3431, 0.6452], ["O", 0.9724, 0.9926, 0.6448], ["O", 0.4797, 0.264, 0.8164], ["Sn", 0.6694, 0.9988, 0.9319], ["N", 0.1788, 0.3394, 0.9631], ["O", 0.8328, 0.1679, 0.963], ["Al", 0.3321, 0.7022, 0.6819], ["Sn", 0.3706, 0.9899, 0.728], ["Al", 0.5499, 0.9384, 0.7835], ["N", 0.6705, 0.584, 0.8126], ["O", 0.6613, 0.3236, 0.9633], ["O", 0.8443, 0.6613, 0.6448], ["Sn", 0.0028, 0.8451, 0.6729], ["Sn", 0.833, 0.8078, 0.9333], ["Al", 0.1747, 0.6849, 0.9449], ["O", 0.891, 0.8286, 0.793], ["O", 0.0474, 0.9787, 0.8619], ["O", 0.7105, 0.8429, 0.746], ["O", 0.7151, 0.0943, 0.7877], ["O", 0.3273, 0.8635, 0.6902], ["N", 0.0004, 0.4759, 0.7462], ["O", 0.8587, 0.3551, 0.6869], ["O", 0.9474, 0.3003, 0.9014], ["Sn", 0.2157, 0.2372, 0.6777], ["Sn", 0.4883, 0.6576, 0.9354], ["O", 0.1939, 0.6843, 0.9072], ["O", 0.2529, 0.6509, 0.8076], ["Sn", 0.8418, 0.2308, 0.8172], ["O", 0.7529, 0.4468, 0.8925], ["O", 0.2891, 0.8499, 0.8576], ["O", 0.6669, 0.828, 0.6431], ["O", 0.3311, 0.1631, 0.6442], ["Sn", 0.0868, 0.807, 0.8757], ["Sn", 0.014, 0.997, 0.8176], ["O", 0.8122, 0.137, 0.6443], ["Al", 0.3334, 0.4629, 0.8736], ["Sn", 0.3395, 0.1061, 0.7937], ["Sn", 0.6212, 0.6441, 0.6768], ["Al", 0.3352, 0.0121, 0.6652], ["O", 0.5319, 0.5268, 0.7505], ["O", 0.1738, 0.8274, 0.9649], ["O", 0.1567, 0.1777, 0.9157], ["O", 0.6555, 0.1595, 0.9125], ["O", 0.8266, 0.6658, 0.9637], ["Sn", 0.0168, 0.1403, 0.8803], ["Sn", 0.0135, 0.3246, 0.9419], ["O", 0.025, 0.5131, 0.9615], ["O", 0.1673, 0.8813, 0.7401], ["O", 0.6526, 0.6501, 0.9118], ["O", 0.8238, 0.4017, 0.7979], ["Al", 0.6104, 0.4765, 0.896], ["O", 0.7067, 0.0186, 0.6929], ["O", 0.4956, 0.4572, 0.8651], ["O", 0.9759, 0.6684, 0.694], ["O", 0.3824, 0.1613, 0.7501], ["O", 0.3342, 0.68, 0.6442], ["O", 0.5189, 0.0117, 0.9626], ["O", 0.1838, 0.5436, 0.6961], ["O", 0.4982, 0.8245, 0.9096], ["Al", 0.6163, 0.879, 0.7207], ["O", 0.1728, 0.9436, 0.8136], ["O", 0.4744, 0.4971, 0.9636], ["O", 0.4795, 0.1368, 0.6931], ["O", 0.0678, 0.2746, 0.7028], ["O", 0.5031, 0.7243, 0.6965], ["Al", 0.207, 0.3494, 0.7948], ["O", 0.3377, 0.0152, 0.9136], ["Sn", 0.5009, 0.1797, 0.9362], ["Al", 0.7836, 0.3048, 0.8886], ["Al", 0.8085, 0.4091, 0.7589], ["O", 0.3858, 0.3685, 0.7004], ["O", 0.545, 0.7783, 0.7984], ["Al", 0.3175, 0.3284, 0.9376], ["O", 0.8159, 0.8377, 0.6873], ["O", 0.8189, 0.5887, 0.7571], ["O", 0.0672, 0.68, 0.7858], ["O", 0.1703, 0.8634, 0.6439], ["O", 0.4971, 0.0254, 0.644], ["O", 0.9127, 0.096, 0.8371], ["O", 0.3688, 0.4679, 0.8145], ["Al", 0.8372, 0.5061, 0.6711], ["Al", 0.126, 0.4241, 0.7285], ["N", 0.0248, 0.6743, 0.8415], ["Sn", 0.0201, 0.6786, 0.74], ["Sn", 0.5336, 0.3725, 0.7278], ["O", 0.9946, 0.9805, 0.9636], ["O", 0.05, 0.3604, 0.8048], ["N", 0.142, 0.3268, 0.6471]]}, "structure_after_r2scan": {"lattice_angstrom": [[9.228, 5.328, 0.0], [-9.228, 5.328, 0.0], [0.0, 0.0, 45.065]], "sites_fractional": [["Si", 0.0006, 0.5012, 0.6087], ["Si", 0.1673, 0.8366, 0.6074], ["Si", 0.9971, 0.0008, 0.6075], ["Si", 0.1642, 0.3331, 0.6099], ["Si", 0.3333, 0.6684, 0.609], ["Si", 0.3336, 0.168, 0.6081], ["Si", 0.4995, 0.5023, 0.6085], ["Si", 0.6642, 0.8303, 0.6066], ["Si", 0.5006, 0.0033, 0.6076], ["Si", 0.6693, 0.3348, 0.6087], ["Si", 0.8339, 0.6651, 0.6075], ["Si", 0.8309, 0.1636, 0.6073], ["C", 0.1662, 0.6683, 0.5947], ["C", 0.3337, 0.0014, 0.5937], ["C", 0.166, 0.1669, 0.5949], ["C", 0.332, 0.5004, 0.5948], ["C", 0.4998, 0.8352, 0.5943], ["C", 0.5013, 0.3347, 0.5952], ["C", 0.6676, 0.6658, 0.5939], ["C", 0.8318, 0.999, 0.5934], ["C", 0.6672, 0.1681, 0.5941], ["C", 0.8341, 0.5004, 0.5942], ["C", 0.999, 0.8342, 0.5945], ["C", 0.998, 0.3331, 0.5949], ["Si", 0.1666, 0.6667, 0.5526], ["Si", 0.3334, 0.0001, 0.5521], ["Si", 0.1666, 0.1669, 0.5526], ["Si", 0.3328, 0.4998, 0.5528], ["Si", 0.4997, 0.8336, 0.5523], ["Si", 0.5003, 0.3336, 0.5527], ["Si", 0.6667, 0.6661, 0.5521], ["Si", 0.8332, 0.9999, 0.5518], ["Si", 0.6668, 0.1671, 0.5522], ["Si", 0.8333, 0.4998, 0.5523], ["Si", 0.9997, 0.8334, 0.5522], ["Si", 0.9998, 0.3335, 0.5527], ["C", 0.1667, 0.5, 0.5384], ["C", 0.3333, 0.8333, 0.5384], ["C", 0.1667, 1.0, 0.5384], ["C", 0.3333, 0.3333, 0.5384], ["C", 0.5, 0.6667, 0.5384], ["C", 0.5, 0.1667, 0.5384], ["C", 0.6667, 0.5, 0.5384], ["C", 0.8333, 0.8333, 0.5384], ["C", 0.6667, 1.0, 0.5384], ["C", 0.8333, 0.3333, 0.5384], ["C", 0.0, 0.6667, 0.5384], ["C", 0.0, 0.1667, 0.5384], ["Si", 0.1667, 0.5, 0.4964], ["Si", 0.3333, 0.8333, 0.4964], ["Si", 0.1667, 1.0, 0.4964], ["Si", 0.3333, 0.3333, 0.4964], ["Si", 0.5, 0.6667, 0.4964], ["Si", 0.5, 0.1667, 0.4964], ["Si", 0.6667, 0.5, 0.4964], ["Si", 0.8333, 0.8333, 0.4964], ["Si", 0.6667, 1.0, 0.4964], ["Si", 0.8333, 0.3333, 0.4964], ["Si", 0.0, 0.6667, 0.4964], ["Si", 0.0, 0.1667, 0.4964], ["C", 0.1667, 0.6667, 0.4824], ["C", 0.3333, 0.0, 0.4824], ["C", 0.1667, 0.1667, 0.4824], ["C", 0.3333, 0.5, 0.4824], ["C", 0.5, 0.8333, 0.4824], ["C", 0.5, 0.3333, 0.4824], ["C", 0.6667, 0.6667, 0.4824], ["C", 0.8333, 0.0, 0.4824], ["C", 0.6667, 0.1667, 0.4824], ["C", 0.8333, 0.5, 0.4824], ["C", 0.0, 0.8333, 0.4824], ["C", 0.0, 0.3333, 0.4824], ["Si", 0.1667, 0.6667, 0.4405], ["Si", 0.3333, 0.0, 0.4405], ["Si", 0.1667, 0.1667, 0.4405], ["Si", 0.3333, 0.5, 0.4405], ["Si", 0.5, 0.8333, 0.4405], ["Si", 0.5, 0.3333, 0.4405], ["Si", 0.6667, 0.6667, 0.4405], ["Si", 0.8333, 0.0, 0.4405], ["Si", 0.6667, 0.1667, 0.4405], ["Si", 0.8333, 0.5, 0.4405], ["Si", 0.0, 0.8333, 0.4405], ["Si", 0.0, 0.3333, 0.4405], ["C", 1.0, 0.5, 0.4266], ["C", 0.1667, 0.8333, 0.4266], ["C", 0.0, 0.0, 0.4266], ["C", 0.1667, 0.3333, 0.4266], ["C", 0.3333, 0.6667, 0.4266], ["C", 0.3333, 0.1667, 0.4266], ["C", 0.5, 0.5, 0.4266], ["C", 0.6667, 0.8333, 0.4266], ["C", 0.5, 1.0, 0.4266], ["C", 0.6667, 0.3333, 0.4266], ["C", 0.8333, 0.6667, 0.4266], ["C", 0.8333, 0.1667, 0.4266], ["Si", 1.0, 0.5, 0.3846], ["Si", 0.1667, 0.8333, 0.3846], ["Si", 0.0, 0.0, 0.3846], ["Si", 0.1667, 0.3333, 0.3846], ["Si", 0.3333, 0.6667, 0.3846], ["Si", 0.3333, 0.1667, 0.3846], ["Si", 0.5, 0.5, 0.3846], ["Si", 0.6667, 0.8333, 0.3846], ["Si", 0.5, 1.0, 0.3846], ["Si", 0.6667, 0.3333, 0.3846], ["Si", 0.8333, 0.6667, 0.3846], ["Si", 0.8333, 0.1667, 0.3846], ["C", 0.1667, 0.6667, 0.3706], ["C", 0.3333, 0.0, 0.3706], ["C", 0.1667, 0.1667, 0.3706], ["C", 0.3333, 0.5, 0.3706], ["C", 0.5, 0.8333, 0.3706], ["C", 0.5, 0.3333, 0.3706], ["C", 0.6667, 0.6667, 0.3706], ["C", 0.8333, 0.0, 0.3706], ["C", 0.6667, 0.1667, 0.3706], ["C", 0.8333, 0.5, 0.3706], ["C", 0.0, 0.8333, 0.3706], ["C", 0.0, 0.3333, 0.3706], ["H", 0.1667, 0.6667, 0.3469], ["H", 0.3333, 0.0, 0.3469], ["H", 0.1667, 0.1667, 0.3469], ["H", 0.3333, 0.5, 0.3469], ["H", 0.5, 0.8333, 0.3469], ["H", 0.5, 0.3333, 0.3469], ["H", 0.6667, 0.6667, 0.3469], ["H", 0.8333, 0.0, 0.3469], ["H", 0.6667, 0.1667, 0.3469], ["H", 0.8333, 0.5, 0.3469], ["H", 0.0, 0.8333, 0.3469], ["H", 0.0, 0.3333, 0.3469], ["Si", 0.0013, 0.5013, 0.9998], ["Si", 0.1677, 0.8329, 0.0015], ["Si", 0.9998, 0.9963, 0.0], ["Si", 0.1685, 0.3326, 0.0004], ["Si", 0.3329, 0.6654, 0.0004], ["Si", 0.3317, 0.1666, 0.0001], ["Si", 0.4969, 0.4982, 0.0002], ["Si", 0.667, 0.8313, 0.9987], ["Si", 0.5032, 0.0008, 0.9995], ["Si", 0.6651, 0.3312, 0.999], ["Si", 0.8323, 0.6653, 0.9993], ["Si", 0.8316, 0.1648, 0.0005], ["C", 0.1668, 0.6654, 0.0142], ["C", 0.3357, 0.0003, 0.0136], ["C", 0.1647, 0.1642, 0.0144], ["C", 0.333, 0.5005, 0.0147], ["C", 0.5008, 0.8326, 0.013], ["C", 0.4998, 0.3334, 0.0138], ["C", 0.6653, 0.6655, 0.0134], ["C", 0.8326, 0.9982, 0.0131], ["C", 0.6672, 0.166, 0.0142], ["C", 0.8336, 0.4987, 0.0128], ["C", 0.0001, 0.8313, 0.0144], ["C", 0.9992, 0.3331, 0.0131], ["Si", 0.1664, 0.6661, 0.0561], ["Si", 0.3341, 0.0004, 0.0557], ["Si", 0.1663, 0.166, 0.0559], ["Si", 0.3334, 0.5002, 0.0561], ["Si", 0.5004, 0.8331, 0.0555], ["Si", 0.5, 0.3334, 0.0556], ["Si", 0.6662, 0.6665, 0.0554], ["Si", 0.8329, 0.9992, 0.0555], ["Si", 0.6666, 0.1665, 0.0558], ["Si", 0.8333, 0.4996, 0.0553], ["Si", 1.0, 0.833, 0.0559], ["Si", 0.9995, 0.3333, 0.0556], ["C", 0.1667, 0.5, 0.0697], ["C", 0.3333, 0.8333, 0.0697], ["C", 0.1667, 1.0, 0.0697], ["C", 0.3333, 0.3333, 0.0697], ["C", 0.5, 0.6667, 0.0697], ["C", 0.5, 0.1667, 0.0697], ["C", 0.6667, 0.5, 0.0697], ["C", 0.8333, 0.8333, 0.0697], ["C", 0.6667, 1.0, 0.0697], ["C", 0.8333, 0.3333, 0.0697], ["C", 0.0, 0.6667, 0.0697], ["C", 0.0, 0.1667, 0.0697], ["Si", 0.1667, 0.5, 0.1117], ["Si", 0.3333, 0.8333, 0.1117], ["Si", 0.1667, 1.0, 0.1117], ["Si", 0.3333, 0.3333, 0.1117], ["Si", 0.5, 0.6667, 0.1117], ["Si", 0.5, 0.1667, 0.1117], ["Si", 0.6667, 0.5, 0.1117], ["Si", 0.8333, 0.8333, 0.1117], ["Si", 0.6667, 1.0, 0.1117], ["Si", 0.8333, 0.3333, 0.1117], ["Si", 0.0, 0.6667, 0.1117], ["Si", 0.0, 0.1667, 0.1117], ["C", 0.1667, 0.6667, 0.1257], ["C", 0.3333, 0.0, 0.1257], ["C", 0.1667, 0.1667, 0.1257], ["C", 0.3333, 0.5, 0.1257], ["C", 0.5, 0.8333, 0.1257], ["C", 0.5, 0.3333, 0.1257], ["C", 0.6667, 0.6667, 0.1257], ["C", 0.8333, 0.0, 0.1257], ["C", 0.6667, 0.1667, 0.1257], ["C", 0.8333, 0.5, 0.1257], ["C", 0.0, 0.8333, 0.1257], ["C", 0.0, 0.3333, 0.1257], ["Si", 0.1667, 0.6667, 0.1676], ["Si", 0.3333, 0.0, 0.1676], ["Si", 0.1667, 0.1667, 0.1676], ["Si", 0.3333, 0.5, 0.1676], ["Si", 0.5, 0.8333, 0.1676], ["Si", 0.5, 0.3333, 0.1676], ["Si", 0.6667, 0.6667, 0.1676], ["Si", 0.8333, 0.0, 0.1676], ["Si", 0.6667, 0.1667, 0.1676], ["Si", 0.8333, 0.5, 0.1676], ["Si", 0.0, 0.8333, 0.1676], ["Si", 0.0, 0.3333, 0.1676], ["C", 1.0, 0.5, 0.1815], ["C", 0.1667, 0.8333, 0.1815], ["C", 0.0, 0.0, 0.1815], ["C", 0.1667, 0.3333, 0.1815], ["C", 0.3333, 0.6667, 0.1815], ["C", 0.3333, 0.1667, 0.1815], ["C", 0.5, 0.5, 0.1815], ["C", 0.6667, 0.8333, 0.1815], ["C", 0.5, 1.0, 0.1815], ["C", 0.6667, 0.3333, 0.1815], ["C", 0.8333, 0.6667, 0.1815], ["C", 0.8333, 0.1667, 0.1815], ["Si", 1.0, 0.5, 0.2235], ["Si", 0.1667, 0.8333, 0.2235], ["Si", 0.0, 0.0, 0.2235], ["Si", 0.1667, 0.3333, 0.2235], ["Si", 0.3333, 0.6667, 0.2235], ["Si", 0.3333, 0.1667, 0.2235], ["Si", 0.5, 0.5, 0.2235], ["Si", 0.6667, 0.8333, 0.2235], ["Si", 0.5, 1.0, 0.2235], ["Si", 0.6667, 0.3333, 0.2235], ["Si", 0.8333, 0.6667, 0.2235], ["Si", 0.8333, 0.1667, 0.2235], ["C", 0.1667, 0.6667, 0.2375], ["C", 0.3333, 0.0, 0.2375], ["C", 0.1667, 0.1667, 0.2375], ["C", 0.3333, 0.5, 0.2375], ["C", 0.5, 0.8333, 0.2375], ["C", 0.5, 0.3333, 0.2375], ["C", 0.6667, 0.6667, 0.2375], ["C", 0.8333, 0.0, 0.2375], ["C", 0.6667, 0.1667, 0.2375], ["C", 0.8333, 0.5, 0.2375], ["C", 0.0, 0.8333, 0.2375], ["C", 0.0, 0.3333, 0.2375], ["H", 0.1667, 0.6667, 0.2612], ["H", 0.3333, 0.0, 0.2612], ["H", 0.1667, 0.1667, 0.2612], ["H", 0.3333, 0.5, 0.2612], ["H", 0.5, 0.8333, 0.2612], ["H", 0.5, 0.3333, 0.2612], ["H", 0.6667, 0.6667, 0.2612], ["H", 0.8333, 0.0, 0.2612], ["H", 0.6667, 0.1667, 0.2612], ["H", 0.8333, 0.5, 0.2612], ["H", 0.0, 0.8333, 0.2612], ["H", 0.0, 0.3333, 0.2612], ["O", 0.3964, 0.9361, 0.7949], ["O", 0.513, 0.9176, 0.7431], ["O", 0.1772, 0.1645, 0.7946], ["Sn", 0.8756, 0.6114, 0.8126], ["Al", 0.3519, 0.761, 0.8835], ["Sn", 0.1708, 0.0036, 0.9361], ["O", 0.1752, 0.3126, 0.8622], ["O", 0.6845, 0.5044, 0.6922], ["Sn", 0.6749, 0.1726, 0.6744], ["O", 0.9969, 0.501, 0.6453], ["O", 0.2204, 0.4414, 0.7619], ["O", 0.4751, 0.3336, 0.9179], ["Al", 0.1068, 0.5191, 0.7839], ["Al", 0.4049, 0.6408, 0.8207], ["N", 0.0161, 0.8226, 0.9156], ["O", 0.3264, 0.6705, 0.9629], ["O", 0.67, 0.2952, 0.7363], ["Sn", 0.6792, 0.6845, 0.7755], ["O", 0.7595, 0.2249, 0.8543], ["N", 0.3273, 0.1697, 0.9623], ["O", 0.3371, 0.4817, 0.9134], ["O", 0.8399, 0.9921, 0.9096], ["O", 0.5044, 0.511, 0.6444], ["N", 0.6666, 0.8293, 0.9589], ["Al", 0.0475, 0.3925, 0.6724], ["O", 0.1804, 0.024, 0.6883], ["O", 0.3823, 0.638, 0.8606], ["Al", 0.8053, 0.9746, 0.6641], ["Al", 0.208, 0.7824, 0.8182], ["Al", 0.5114, 0.4231, 0.827], ["O", 0.6924, 0.3408, 0.6453], ["O", 0.9738, 0.9903, 0.6448], ["O", 0.4783, 0.253, 0.8184], ["Sn", 0.6715, 0.9965, 0.9323], ["N", 0.1788, 0.337, 0.963], ["O", 0.8342, 0.1659, 0.9629], ["Al", 0.3367, 0.6988, 0.6819], ["Sn", 0.3785, 0.9849, 0.7283], ["Al", 0.5534, 0.929, 0.7838], ["N", 0.6731, 0.573, 0.8126], ["O", 0.661, 0.3208, 0.9634], ["O", 0.8437, 0.6593, 0.645], ["Sn", 0.0047, 0.8418, 0.6725], ["Sn", 0.8347, 0.8057, 0.9335], ["Al", 0.1767, 0.6837, 0.9452], ["O", 0.8928, 0.8207, 0.7947], ["O", 0.0562, 0.9773, 0.8622], ["O", 0.7159, 0.8319, 0.7457], ["O", 0.718, 0.0853, 0.7881], ["O", 0.3315, 0.8599, 0.6904], ["N", 0.0038, 0.4725, 0.7462], ["O", 0.8607, 0.3512, 0.6868], ["O", 0.9476, 0.2978, 0.9016], ["Sn", 0.2154, 0.2316, 0.6773], ["Sn", 0.4899, 0.6546, 0.9358], ["O", 0.197, 0.6852, 0.9072], ["O", 0.2545, 0.6435, 0.8077], ["Sn", 0.8443, 0.2235, 0.8174], ["O", 0.7531, 0.4415, 0.8921], ["O", 0.2952, 0.8464, 0.8575], ["O", 0.6697, 0.8255, 0.6431], ["O", 0.3314, 0.1599, 0.6446], ["Sn", 0.0965, 0.8054, 0.8767], ["Sn", 0.02, 0.9917, 0.8183], ["O", 0.8112, 0.1329, 0.6442], ["Al", 0.3352, 0.4583, 0.8739], ["Sn", 0.3447, 0.0984, 0.7941], ["Sn", 0.6284, 0.6436, 0.6756], ["Al", 0.3369, 0.0089, 0.6655], ["O", 0.5308, 0.5121, 0.7518], ["O", 0.1742, 0.8255, 0.965], ["O", 0.1583, 0.1738, 0.9158], ["O", 0.6559, 0.1558, 0.9128], ["O", 0.8281, 0.6648, 0.9639], ["Sn", 0.0193, 0.1353, 0.8806], ["Sn", 0.0147, 0.3239, 0.942], ["O", 0.0265, 0.5123, 0.9616], ["O", 0.1761, 0.8751, 0.7409], ["O", 0.6539, 0.6458, 0.9122], ["O", 0.828, 0.3962, 0.798], ["Al", 0.6116, 0.4723, 0.8963], ["O", 0.7089, 0.0143, 0.693], ["O", 0.4969, 0.4528, 0.8654], ["O", 0.9768, 0.6658, 0.6941], ["O", 0.3898, 0.154, 0.7508], ["O", 0.3361, 0.6785, 0.6443], ["O", 0.5192, 0.0095, 0.9627], ["O", 0.1875, 0.5407, 0.6962], ["O", 0.5003, 0.8211, 0.9098], ["Al", 0.6232, 0.8725, 0.7207], ["O", 0.1772, 0.9371, 0.8138], ["O", 0.4747, 0.4943, 0.9638], ["O", 0.4832, 0.1334, 0.6934], ["O", 0.0691, 0.2707, 0.7027], ["O", 0.5075, 0.719, 0.6964], ["Al", 0.2093, 0.3424, 0.7945], ["O", 0.3374, 0.0119, 0.9138], ["Sn", 0.501, 0.176, 0.9365], ["Al", 0.7834, 0.299, 0.8884], ["Al", 0.812, 0.4063, 0.759], ["O", 0.383, 0.357, 0.701], ["O", 0.5477, 0.7689, 0.7983], ["Al", 0.3188, 0.3259, 0.9381], ["O", 0.819, 0.8359, 0.6873], ["O", 0.8222, 0.5864, 0.7564], ["O", 0.0675, 0.6729, 0.7864], ["O", 0.172, 0.8609, 0.6441], ["O", 0.4981, 0.0245, 0.6441], ["O", 0.9168, 0.0901, 0.8375], ["O", 0.3705, 0.4605, 0.8145], ["Al", 0.8397, 0.5024, 0.6708], ["Al", 0.1284, 0.4193, 0.7284], ["N", 0.0298, 0.6698, 0.8428], ["Sn", 0.0241, 0.6746, 0.7401], ["Sn", 0.5353, 0.365, 0.7271], ["O", 0.9948, 0.9794, 0.9636], ["O", 0.0518, 0.3528, 0.8048], ["N", 0.1435, 0.3241, 0.6473]]}, "definitions": "The barrier for holes is the channel's valence edge less the insulator's, and that for electrons is the insulator's conduction edge less the channel's. By our own rule, the glass's valence edge passes over one filled level for every 20 anions, which in oxides usually puts it 0.2 to 0.7 eV under the highest, and with nitrogen can put it further. Its conduction edge passes over up to as many empty levels that are spread over fewer than ten atoms.", "notes_on_the_results": {"known_limit": "Against 12 measured cases on GaN and SiC, ten of this method's conduction edges were within about 0.8 eV, as often high as low. MgO's was about 3 eV too low, and that of an oxide of Al and Ti 1.5 eV too high. So a change in the barrier for electrons between insulators was no better than predicting none. "}, "run_times": ["r²SCAN and HSE06 on the channel's crystal (8 atoms): 8 s on 16 vCPUs (Intel Xeon).", "melt, quench and vibrations of the glass with PET-MAD, 6 runs (117 atoms): 1,388 to 1,760 s each on 4 vCPUs (AMD EPYC, Intel Xeon).", "r²SCAN relaxation of the glass in the DFT code, 6 runs (117 atoms): 97 to 1,505 s each on 16 vCPUs (AMD EPYC, Intel Xeon).", "levels of the glass in the DFT code, once with HSE06 and twice with dielectric-dependent PBE0, 6 runs (117 atoms): 240 to 433 s each on 16 vCPUs (AMD EPYC).", "melt and quench of the insulator on the channel with PET-MAD, 10 runs (286 atoms): 706 to 1,508 s each on 16 vCPUs (AMD EPYC, Intel Xeon).", "r²SCAN relaxation of the stack in the DFT code, 10 runs (382 atoms): 201 to 907 s each on 16 vCPUs (AMD EPYC, Intel Xeon)."]}